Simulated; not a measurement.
{"formula": "Sr2Au3Al5", "space_group": "Ibam", "property": "plasma frequency and Fermi velocity", "method": {"name": "r²SCAN", "program": "The DFT code and BoltzTraP2 26.3.1", "known_error": "In our tests on 28 metals, its plasma frequencies missed the measured ones by 13% in the median and were mostly too high, most of all in the magnets Fe and FeSn, at 1.7 and 2.6 times the measured."}, "notes": ["BoltzTraP2 interpolated the bands from 4508 irreducible k-points. The sums over the Fermi surface are at 300 K, without spin–orbit coupling. The plasma frequency is Drude's, unscreened. All electrons are taken to have one mean free path λ, which isn't calculated. Correlations that make electrons heavier are left out."], "values": {"plasma_frequency_eV": 4.25, "rms_fermi_velocity_1e5_m_per_s": 5.92, "resistivity_times_mean_free_path_1e-16_ohm_m2": 17.3, "lowest_plasma_frequency_eV": 3.93, "highest_plasma_frequency_eV": 4.45, "resistivity_times_mean_free_path_along_best_axis_1e-16_ohm_m2": 15.0, "resistivity_times_mean_free_path_along_worst_axis_1e-16_ohm_m2": 20.3}, "structure": {"cell": {"a": 10.969, "b": 12.367, "c": 6.259}, "sites": [["Sr", "8j", 0.2452, 0.3711, 0], ["Au", "4a", 0, 0, 0.25], ["Au", "8j", 0.1278, 0.6256, 0], ["Al", "4b", 0.5, 0, 0.25], ["Al", "8g", 0, 0.2482, 0.25], ["Al", "8j", 0.1368, 0.1159, 0]], "relaxed_in": "r²SCAN", "starting_structure": "a calculated one from the Alexandria database"}, "ground_state": {"method": "r²SCAN", "program": "dft", "energy_above_hull_meV_per_atom": 4, "magnetic_order": "none"}, "notes_on_the_results": {"notes": ["The plasma frequency is 4.45 eV along c, 4.35 along b and 3.93 along a, with a root mean square of 4.25. On their own k-mesh, these sums have 0.42 states per eV and atom at the Fermi level.", "The resistivity times λ is 15.0 × 10⁻¹⁶ Ω m² along c, 17.3 along b and 20.3 along a, with a harmonic mean of 17.3."]}, "run_times": {"this_property": ["r²SCAN single point with band energies, 15 runs (20 atoms, 144 k-points): from 12 s (bands at 38 k-points) to 3.8 min (bands at 1,127 k-points) on 16 vCPUs, summing to 21 min.", "BoltzTraP2, band interpolation and Boltzmann transport, 5 runs (20 atoms): from 4 s (8 bands, 38 irreducible k-points) to 18 s (9 bands, 1,619 irreducible k-points) on 4 vCPUs, summing to 45 s.", "BoltzTraP2, band interpolation and Boltzmann transport (20 atoms, 9 bands, 4,508 irreducible k-points): 63 s on 32 vCPUs (Intel Xeon).", "Together these used 6.2 vCPU-hours."]}}